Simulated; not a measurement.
{"formula": "CdSiSb2", "space_group": "I-42d", "property": "point defect", "of": {"defect": "interstitial H"}, "method": {"name": "r²SCAN+rVV10 supercell at one k-point, searched from several starting structures in PBEsol, corrected for its size, and set against HSE06's band edges", "program": "VASP 6.6.1, with our DFT code for the band edges and the permittivity, and pydefect 0.10.1 for the correction", "known_error": "Hydrogen's levels were 0.07 eV from measured ones on average in eight semiconductors; formation energies were 0.5 eV off for Schottky and Frenkel pairs, nearly all in halides, and a like calculation of neutral oxygen vacancies was 0.8 eV off."}, "notes": ["Charges from +1 to −1 were calculated, in a supercell of 48 atoms whose images lie 11.6 Å apart. There, at one mean-value k-point, away from Γ, VASP relaxed ten defect structures with PBEsol, and then, with r²SCAN+rVV10, the best at each charge that the defect held. A relaxation stops, often at its first step in the second functional, once it is predicted to gain under 4 meV more in the first or 8 meV in the second, and that gain is counted. One that runs out of steps may have up to 50 meV left. The size correction (after Kumagai and Oba) uses a static permittivity of 16.0.", "H₂ is taken as no richer than at 1000 K and 1 bar, and all else is at 0 K.", "Only its likeliest places were calculated, so a lower one may have been missed. Only the nearest neighbours are listed, so longer bonds may be left out.", "The remaining notes are on the crystal's structure and ground state.", "Without spin–orbit coupling, a narrow gap in r²SCAN+rVV10 of a compound of Sb, Te, Hg or Tl can be too wide as well as too narrow.", "With spin–orbit coupling a gap in r²SCAN+rVV10 is usually too narrow, so it needn't be nearer the real one than the gap without."], "structure": {"cell": {"a": 6.318, "c": 11.984}, "sites": [["Cd", "4a", 0, 0, 0], ["Si", "4b", 0, 0, 0.5], ["Sb", "8d", 0.2788, 0.25, 0.125]], "relaxed_in": "r²SCAN+rVV10", "starting_structure": "a calculated one from the Alexandria database"}, "values": {"host_band_gap_eV": 0.94, "stable_charges": [1, -1], "transition_levels": [{"charges": "+1/-1", "above_valence_band_eV": 0.27, "below_conduction_band_eV": 0.67}], "formation_energy_with_fermi_level_at_valence_band_top_eV": {"+1": 1.34, "-1": 1.89}, "formation_energy_with_fermi_level_in_mid_gap_eV": 1.42, "growth_for_these_energies": {"favours_the_defect": "most", "chemical_potentials_from_elements_at_0_K_eV": {"H": -0.71}, "in_equilibrium_with": ["H₂ gas at 1000 K and 1 bar"]}}, "ground_state": {"method": "r²SCAN+rVV10", "program": "our DFT code", "energy_above_hull_meV_per_atom": 79, "magnetic_order": "none"}, "notes_on_the_results": {"notes": ["Aligned by the mean electrostatic potential, HSE06's valence-band top lies 0.16 eV below r²SCAN+rVV10's, and its conduction-band bottom 0.14 eV above r²SCAN+rVV10's, whose gap is 0.64 eV with the supercell's settings. These values leave out spin–orbit coupling, which narrows the ground state's gap by 0.14 eV. Unless it is said below, a deep level stays put while those edges move, so its depth changes by that edge's shift.", "The level (+1/−1) takes more than one electron at once (negative U), and there the charge 0 lies 0.26 eV higher by a hydrogen-like estimate.", "At a charge of +1, it has 1 Sb at 1.75 Å and 1 Cd at 2.09 Å. At a charge of −1, it has 1 Si at 1.49 Å, and one Si atom has moved 1.0 Å towards it."]}, "run_times": {"this_property": ["Our DFT code, r²SCAN single point, 2 runs (8 atoms): 6 s (36 k-points) and 9 s (200 k-points) on 4 vCPUs (AMD EPYC).", "Our DFT code, r²SCAN single point with band energies, 2 runs (8 atoms, 5×5×5 k-mesh): 9 s (bands at 3 k-points) and 19 s (bands at 61 k-points) on 4 vCPUs (AMD EPYC).", "Our DFT code, HSE06 single point with band energies (8 atoms, 75 k-points, bands at 2 k-points): 62 s on 16 vCPUs (AMD EPYC).", "Our DFT code, r²SCAN single point with band energies (8 atoms, 75 k-points, bands at 4 k-points): 15 s on 4 vCPUs (Intel Xeon).", "Our DFT code, r²SCAN DFPT Γ-point phonons, permittivity and Born charges with their ground state (8 atoms, 200 k-points, further k-points of its own for the field's response): 1.9 min on 16 vCPUs (Intel Xeon).", "pydefect, finite-size charge corrections, 10 runs: 2 to 3 s each on 4 vCPUs (AMD EPYC), summing to 24 s.", "Its runs, timed or not, include those on the perfect crystal, and any on an element, but not those behind its hull of competing phases."]}}